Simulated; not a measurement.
{"formula": "CsLiSO4", "space_group": "Pnma", "property": "relaxed structure and ground state", "method": {"name": "optB86b-vdW", "program": "VASP 6.6.1", "in_general": "The crystal is relaxed with density functional theory in VASP, a plane-wave PAW code, using optB86b-vdW, a nonlocal van der Waals functional, with spin. DFT starts from a learned potential's guess (PET-MAD or PET-OMat) where that lies near the starting structure, and from the starting structure too where the guess goes far. A few collinear magnetic orders are tried wherever a moment survives, and the relaxation keeps the starting symmetry unless such an order lowers it. All this is at 0 K, for perfectly ordered crystals, without zero-point energy, spin–orbit coupling or a Hubbard U. VASP gives the energies, forces and stresses, and our own optimiser moves the atoms and the cell, with the stress corrected for the finite cutoff."}, "structure": {"cell": {"a": 8.561, "b": 5.46, "c": 9.601}, "sites": [["Cs", "4c", 0.0021, 0.25, 0.2206], ["Li", "4c", 0.318, 0.25, 0.9188], ["S", "4c", 0.213, 0.25, 0.5791], ["O", "4c", 0.0398, 0.25, 0.5727], ["O", "4c", 0.2652, 0.25, 0.727], ["O", "8d", 0.2237, 0.5275, 0.0078]], "relaxed_in": "optB86b-vdW", "starting_structure": "a measured one from the Crystallography Open Database", "before_relaxation": {"space_group": "Pnma", "cell": {"a": 8.82, "b": 5.456, "c": 9.456}, "sites": [["Cs", "4c", 0.0015, 0.25, 0.2157], ["Li", "4c", 0.331, 0.25, 0.916], ["S", "4c", 0.204, 0.25, 0.5831], ["O", "4c", 0.0412, 0.25, 0.594], ["O", "4c", 0.2632, 0.25, 0.726], ["O", "8d", 0.2391, 0.5325, 0.0101]]}}, "values": {"volume_Å3_per_atom": 16.03, "density_g_per_cm3": 3.49, "formation_energy_eV_per_atom": -2.013, "band_gap_eV": 5.42, "least_direct_gap_eV": 5.42, "magnetic_order": "none"}, "measured": ["Measured at an unlisted temperature: a = 8.820 Å, b = 5.456 Å and c = 9.456 Å (Doklady Akademii Nauk SSSR 247, 1384, 1979; COD 1530212). The relaxed volume is 1.4% smaller. In the measured cell, the relaxed fractional coordinates put every atom within 0.21 Å of its measured place. One S atom's 4 nearest O in the measured crystal lie at a mean of 1.45 Å, and in the relaxed one the same atoms lie at a mean of 1.49 Å. Either the calculation or the measurement may be at fault, since published coordinates are often much less sure than the cell."], "notes_on_the_results": {"notes": ["Relaxed CsLiSO₄: space group Pnma, 28 atoms in the primitive cell, 16.03 Å³ per atom, 3.49 g/cm³", "Neighbours: Cs has 11 O at 3.17 to 3.60 Å [4 more O at 3.82 to 3.84 Å]. Li has 4 O (2 at 1.90 and 2 at 1.92 Å) [LiO₄ tetrahedron, angles 104 to 114°]. S has 4 O (1 at 1.48, 1 at 1.49 and 2 at 1.50 Å). O1 has 1 S at 1.48 Å, 1 Li at 1.90 Å and 3 Cs (2 at 3.39 and 1 at 3.40 Å). O2 has 1 S at 1.49 Å, 1 Li at 1.90 Å and 4 Cs (2 at 3.38 and 2 at 3.60 Å). O3 has 1 S at 1.50 Å, 1 Li at 1.92 Å and 2 Cs at 3.17 Å. The shortest Cs–Li distance is 3.67 Å and Cs–S 3.79 Å.", "DFT ends in this structure both from the starting structure and from a learned potential's guess.", "Formation energy: −2.013 eV per atom, from bcc Cs (space group Im-3m), bcc Li (space group Im-3m), orthorhombic S₈ (space group Fddd) and O₂ molecules.", "Magnetism: no moments survive from a start with parallel spins.", "Band gap (optB86b-vdW): 5.42 eV, direct, at Γ."]}, "run_times": {"this_calculation": ["The learned potential PET-MAD, first guess at the structure, which DFT may not use (28 atoms): 19 s on 4 vCPUs (Intel Xeon).", "VASP, optB86b-vdW single point, 3 runs (28 atoms): from 1.9 min (12 k-points, spin-polarised, light settings) to 2.8 min (54 k-points) on 32 vCPUs, summing to 7.1 min.", "The learned potential PET-OMat, finite-difference Hessian to precondition DFT's relaxation, 2 runs (28 atoms): 11 to 12 s each on 4 vCPUs (AMD EPYC).", "VASP, optB86b-vdW relaxation, 2 runs (28 atoms, 12 k-points): 2.8 min (3 steps) and 4.8 min (5 steps) on 32 vCPUs (Intel Xeon).", "VASP, optB86b-vdW single point with band energies (28 atoms, 24 k-points, bands at 39 k-points): 4.0 min on 32 vCPUs (AMD EPYC).", "Together these used 10 vCPU-hours."]}}